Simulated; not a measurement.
{"formula": "Th2CoAu", "space_group": "P2_1/m", "property": "electric field gradients and quadrupole couplings", "method": {"name": "r²SCAN", "program": "dft", "known_error": "These runs use's own PAW data, which differ from the ground state's."}, "notes": ["The gradients are for atoms at rest. Vzz is the tensor's principal value of largest size. A coupling is the size of eQVzz/h, for the isotope's tabulated quadrupole moment Q (Stone, IAEA, INDC(NDS)-0833, 2021). A site's number counts its element's sites in the structure's order.", "Spin–orbit coupling is left out, which can move the gradients at and beside Th and Au. In our tests it moved some heavy elements' by next to nothing, and Bi's in Bi₂Se₃ by over half.", "We haven't compared a gradient at Th1 and Th2 with measurement, so the known error doesn't cover it."], "caution": "Some of these results are doubtful; see the notes after them.", "structure": {"cell": {"a": 5.913, "b": 4.241, "c": 8.103, "beta": 110.67}, "sites": [["Th", "2e", 0.2155, 0.25, 0.1601], ["Th", "2e", 0.249, 0.25, 0.7234], ["Co", "2e", 0.6908, 0.25, 0.039], ["Au", "2e", 0.688, 0.25, 0.5389]], "relaxed_in": "r²SCAN", "starting_structure": "a guess, made by putting other elements into another crystal's structure, and relaxing or resizing it with learned potentials"}, "values": {"sites": {"Th1": {"Vzz_1e21_V_per_m2": 7.0, "asymmetry": 0.94, "isotope": "229Th", "quadrupole_coupling_size_MHz": 527, "highest_NQR_line_MHz": 141}, "Th2": {"Vzz_1e21_V_per_m2": -7.62, "asymmetry": 0.58, "isotope": "229Th", "quadrupole_coupling_size_MHz": 573, "highest_NQR_line_MHz": 163}, "Co": {"Vzz_1e21_V_per_m2": 2.93, "asymmetry": 0.89, "isotope": "59Co", "quadrupole_coupling_size_MHz": 29.7, "highest_NQR_line_MHz": 5.83}, "Au": {"Vzz_1e21_V_per_m2": -13.3, "asymmetry": 0.42, "Vzz_axis": "towards a neighbouring Th", "isotope": "197Au", "quadrupole_coupling_size_MHz": 176, "highest_NQR_line_MHz": 90.7}}}, "ground_state": {"method": "r²SCAN", "program": "dft", "energy_above_hull_meV_per_atom": 0, "magnetic_order": "none"}, "notes_on_the_results": {"notes": ["By Löwdin's projections in the DFT code, Au's d orbitals hold 9.51 electrons, and dxy + dx²−y² − (dxz + dyz)/2 − dz² is 0.00, with z along the axis of Vzz. These counts move charge from anions to cations, so they compare only between sites with like neighbours, and to about 0.03 electron. A positive imbalance makes Vzz more positive, but uneven p orbitals, which aren't counted, often outweigh it.", "The gradient at Au is less sure than the known error says. Those of linear gold(I) were 11 to 38% too small, and those of square-planar gold(III) up to 1.9 mm/s off, most of all where the measured one is near zero.", "At Th1, Th2 and Co, a coarser mesh of k-points may change the gradient by up to a quarter, or by 0.04 × 10²¹ V/m² where it is small.", "Where the asymmetry is near 1, Vzz's sign and axis say little."]}, "run_times": {"this_property": ["r²SCAN single point with electric field gradients (8 atoms, 2,112 k-points): 72 s on 16 vCPUs (Intel Xeon).", "r²SCAN single point with electric field gradients on a coarser k-mesh as a check (8 atoms, 972 k-points): 2.9 min on 4 vCPUs (Intel Xeon).", "r²SCAN single point (8 atoms, 540 k-points): 25 s on 16 vCPUs (Intel Xeon).", "Together these used 38 vCPU-minutes."]}}